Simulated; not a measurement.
{"material": "Nb(110) on Zr-ended CaZrO₃(010) (orthorhombic perovskite structure)", "family": "metal films on oxides and halides", "design": {"metal": "Nb(110)", "substrate": "CaZrO3(010):Zr"}, "interface": "Nb(110) on Zr-ended CaZrO₃(010) (orthorhombic perovskite structure)", "metal_structure": "bcc", "model": "A clean film on a clean face, at 0 K. It is strained to a common cell with at least six of its atoms to a layer, and never to a smaller one or a multiple of that, even where the two lattices match, so it usually meets the face at many different sites. The work of adhesion is the work to part them, or twice the metal's surface energy if that is less. The contact angle follows from it by the Young–Dupré equation.", "method": "r²SCAN+rVV10 with PAW at 450 eV, in the DFT code. The learned potential PET-MAD searched for the face's reconstruction and the film's placing, and DFT relaxed the lowest that it found, with the ceramic's lower half held and the film's outer layers rigid. There is no dipole correction. Each material's crystal and surface energy, and an insulator's band edges, were calculated once beforehand, and aren't among this design's timed runs.", "check_against_measurements": {"summary": "The work of adhesion was compared with published wetting, mostly read at second hand (Harding 1970, Ogino 1973, Li 1992, Gladkikh 2015, and others). Nearly all is of liquid drops, whose works were divided by 0.78, the median ratio of the liquids' measured tensions to the calculated surface energies. On 46 pairs, changes were 0.73 J/m² off, against 0.84 for predicting none, but changes of substrate alone were no better than predicting none, and Fe, Co and Ni on silica came out about 1 J/m² too low. So the least change is supported only for a change of metal. A single contact angle, fitted to all pairs, does better, at 0.60. Pairs that reacted in the laboratory were left out, though some are allowed here, such as Ti on MgO. The angle was not scored, and the height and the barrier are unchecked. Three pairs that were found later, on Y₂O₃ and BaTiO₃, were missed by 0.4 to 0.6 J/m², and leave those figures nearly as they are. Only 16 of the listed crystals were compared, so the rest are unchecked, as are films of Sb, Bi and compounds.", "properties": {"work of adhesion": {"bar": "missed, with an error in a change of 0.73 J/m² where at most 0.45 was allowed, and 73% of signs right where 80% were needed", "least_change_taken_as_resolved": "0.8 J/m²"}}, "failed": {"a work of adhesion's change between two substrates": "an error in a change of 0.68 J/m², against a bar of 0.45 and 0.60 for predicting no change"}}, "warnings": ["This face's ending names its highest atoms, or an ionic crystal's highest cation, which needn't make up its whole outer plane."], "work_of_adhesion_J_per_m2": 2.01, "work_to_part_J_per_m2": 2.01, "work_to_part_before_sides_relax_J_per_m2": 2.97, "work_to_part_by_PET_MAD_J_per_m2": 1.66, "given_back_as_sides_relax_J_per_m2": {"film": 0.32, "ceramic": 0.64}, "contact_angle_degrees": 101, "metal_surface_energy_J_per_m2": 2.48, "ceramic_surface_energy_mean_of_both_faces_J_per_m2": 1.48, "first_layer_above_highest_ceramic_atom_angstrom": 2.1, "first_layer_to_nearest_ceramic_atom": {"Nb–Ca": {"least_angstrom": 4.7, "mean_angstrom": 4.95, "film_atoms": 8, "film_atoms_near_the_least": 5, "near_means_within_angstrom": 0.35}, "Nb–O": {"least_angstrom": 2.05, "mean_angstrom": 2.69, "film_atoms": 8, "film_atoms_near_the_least": 5, "near_means_within_angstrom": 0.35}, "Nb–Zr": {"least_angstrom": 3.03, "mean_angstrom": 3.18, "film_atoms": 8, "film_atoms_near_the_least": 7, "near_means_within_angstrom": 0.35}}, "in_the_top_angstrom_of_a_cell_of_the_bare_face": "4 O and 2 Zr", "area_angstrom2": 64.1, "film_principal_strains": [0.0685, -0.0242], "angle_as_laid_between_film_shortest_in_plane_bond_and_face_shortest_repeat_degrees": 14.5, "k_mesh": [5, 3, 1], "electron_barrier_with_HSE06_edges_eV": 1.56, "ceramic_HSE06_gap_on_its_mesh_eV": 5.66, "barrier_range_over_the_middle_atoms_eV": 0.19, "barrier_definition": "The bulk's HSE06 conduction edge, lined up on the electrostatic potential at the slab's middle atoms, less the slab's r²SCAN+rVV10 Fermi level. The range is the span of those atoms' line-ups. That span is between single sites of a thin, relaxed slab, and isn't the mean's error. In 173 test designs the innermost atoms alone moved the mean by at most about 0.25 eV.", "bulk_HSE06_and_r2SCAN_edges_seconds_on_16_CPUs": 69, "crystals": ["CaZrO₃ is indexed in Pnma, with a = 5.755 Å, b = 7.991 Å, c = 5.565 Å, as DFT relaxed it. It started from the Crystallography Open Database's entry 1532747, which PET-MAD relaxed first."], "structure_relaxed_by_PET_MAD": {"cell_angstrom": [[0.0, 5.755, 0.0], [-11.13, 0.0, 0.0], [0.0, 0.0, 34.63]], "elements": ["Ca", "Ca", "Ca", "Ca", "O", "O", "O", "O", "O", "O", "O", "O", "Zr", "Zr", "Zr", "Zr", "O", "O", "O", "O", "Ca", "Ca", "Ca", "Ca", "O", "O", "O", "O", "O", "O", "O", "O", "Zr", "Zr", "Zr", "Zr", "O", "O", "O", "O", "Ca", "Ca", "Ca", "Ca", "O", "O", "O", "O", "O", "O", "O", "O", "Zr", "Zr", "Zr", "Zr", "O", "O", "O", "O", "Ca", "Ca", "Ca", "Ca", "O", "O", "O", "O", "O", "O", "O", "O", "Zr", "Zr", "Zr", "Zr", "O", "O", "O", "O", "Nb", "Nb", "Nb", "Nb", "Nb", "Nb", "Nb", "Nb", "Nb", "Nb", "Nb", "Nb", "Nb", "Nb", "Nb", "Nb", "Nb", "Nb", "Nb", "Nb", "Nb", "Nb", "Nb", "Nb", "Nb", "Nb", "Nb", "Nb", "Nb", "Nb", "Nb", "Nb"], "positions_angstrom": [[-2.648, 0.357, 5.663], [-8.213, 0.357, 5.663], [-5.7, 3.235, 5.663], [-0.135, 3.235, 5.663], [-2.242, 2.582, 5.5], [-7.806, 2.582, 5.5], [-0.542, 5.46, 5.5], [-6.106, 5.46, 5.5], [-3.823, 4.65, 7.01], [-9.388, 4.65, 7.01], [-4.525, 1.773, 7.01], [-10.09, 1.773, 7.01], [-2.801, 2.894, 7.43], [-8.366, 2.894, 7.43], [-5.546, 0.017, 7.43], [-11.111, 0.017, 7.43], [-1.744, 1.076, 7.862], [-7.308, 1.076, 7.862], [-1.04, 3.954, 7.862], [-6.604, 3.954, 7.862], [-2.714, 5.451, 9.476], [-8.279, 5.451, 9.476], [-0.068, 2.574, 9.476], [-5.633, 2.574, 9.476], [-3.382, 3.121, 9.471], [-8.947, 3.121, 9.471], [-4.966, 0.243, 9.471], [-10.53, 0.243, 9.471], [-1.097, 4.028, 11.0], [-6.661, 4.028, 11.0], [-1.686, 1.15, 11.0], [-7.251, 1.15, 11.0], [-5.561, 5.753, 11.458], [-11.126, 5.753, 11.458], [-2.786, 2.876, 11.458], [-8.351, 2.876, 11.458], [-4.469, 1.729, 11.929], [-10.034, 1.729, 11.929], [-3.878, 4.607, 11.929], [-9.443, 4.607, 11.929], [-2.841, 0.289, 13.455], [-8.419, 0.299, 13.452], [-5.479, 3.17, 13.432], [-11.081, 3.165, 13.466], [-2.203, 2.622, 13.481], [-7.744, 2.651, 13.501], [-0.582, 5.522, 13.485], [-6.176, 5.488, 13.493], [-3.883, 4.621, 15.034], [-9.402, 4.65, 15.065], [-4.508, 1.75, 15.06], [-10.055, 1.776, 15.091], [-2.787, 2.881, 15.477], [-8.338, 2.893, 15.478], [-5.58, 0.005, 15.469], [-0.006, -0.008, 15.477], [-1.692, 1.146, 15.929], [-7.261, 1.166, 15.918], [-1.075, 4.005, 15.86], [-6.688, 4.069, 16.064], [-2.754, 5.492, 17.471], [-8.292, 5.492, 17.448], [-0.066, 2.558, 17.412], [-5.601, 2.588, 17.469], [-3.402, 3.116, 17.482], [-8.916, 3.148, 17.551], [-4.987, 0.22, 17.507], [-10.518, 0.219, 17.503], [-1.23, 4.124, 18.707], [-6.869, 4.236, 19.683], [-1.58, 1.266, 18.911], [-7.112, 1.308, 18.799], [-5.548, 5.874, 19.513], [-11.234, 5.62, 19.451], [-2.695, 2.902, 19.469], [-8.375, 2.732, 19.507], [-4.47, 1.897, 19.892], [-9.851, 1.366, 19.971], [-3.847, 4.742, 19.871], [-9.772, 4.24, 20.017], [-4.097, 4.864, 21.963], [-4.302, 7.751, 21.977], [-7.038, 7.176, 22.309], [-9.885, 6.923, 22.016], [-12.628, 5.965, 22.302], [-6.864, 4.26, 21.908], [-9.79, 9.752, 22.063], [-12.559, 8.79, 22.411], [-2.841, 3.979, 24.476], [-2.836, 6.862, 24.455], [-5.625, 6.15, 24.412], [-8.366, 5.502, 24.41], [-11.16, 4.888, 24.476], [-5.612, 9.04, 24.416], [-8.344, 8.4, 24.419], [-11.152, 7.751, 24.494], [-4.203, 5.128, 26.8], [-4.203, 8.006, 26.8], [-6.986, 7.287, 26.8], [-9.768, 6.567, 26.8], [-12.55, 5.848, 26.8], [-6.986, 4.409, 26.8], [-9.768, 9.445, 26.8], [-12.55, 8.726, 26.8], [-2.812, 4.049, 29.13], [-2.812, 6.927, 29.13], [-5.594, 6.208, 29.13], [-8.377, 5.488, 29.13], [-11.159, 4.769, 29.13], [-5.594, 9.085, 29.13], [-8.377, 8.366, 29.13], [-11.159, 7.646, 29.13]]}, "structure_relaxed_by_DFT": {"cell_angstrom": [[0.0, 5.755, 0.0], [-11.13, 0.0, 0.0], [0.0, 0.0, 34.63]], "elements": ["Ca", "Ca", "Ca", "Ca", "O", "O", "O", "O", "O", "O", "O", "O", "Zr", "Zr", "Zr", "Zr", "O", "O", "O", "O", "Ca", "Ca", "Ca", "Ca", "O", "O", "O", "O", "O", "O", "O", "O", "Zr", "Zr", "Zr", "Zr", "O", "O", "O", "O", "Ca", "Ca", "Ca", "Ca", "O", "O", "O", "O", "O", "O", "O", "O", "Zr", "Zr", "Zr", "Zr", "O", "O", "O", "O", "Ca", "Ca", "Ca", "Ca", "O", "O", "O", "O", "O", "O", "O", "O", "Zr", "Zr", "Zr", "Zr", "O", "O", "O", "O", "Nb", "Nb", "Nb", "Nb", "Nb", "Nb", "Nb", "Nb", "Nb", "Nb", "Nb", "Nb", "Nb", "Nb", "Nb", "Nb", "Nb", "Nb", "Nb", "Nb", "Nb", "Nb", "Nb", "Nb", "Nb", "Nb", "Nb", "Nb", "Nb", "Nb", "Nb", "Nb"], "positions_angstrom": [[-2.648, 0.357, 5.663], [-8.213, 0.357, 5.663], [-5.7, 3.235, 5.663], [-0.135, 3.235, 5.663], [-2.242, 2.582, 5.5], [-7.806, 2.582, 5.5], [-0.542, 5.46, 5.5], [-6.106, 5.46, 5.5], [-3.823, 4.65, 7.01], [-9.388, 4.65, 7.01], [-4.525, 1.773, 7.01], [-10.09, 1.773, 7.01], [-2.801, 2.894, 7.43], [-8.366, 2.894, 7.43], [-5.546, 0.017, 7.43], [-11.111, 0.017, 7.43], [-1.744, 1.076, 7.862], [-7.308, 1.076, 7.862], [-1.04, 3.954, 7.862], [-6.604, 3.954, 7.862], [-2.714, 5.451, 9.476], [-8.279, 5.451, 9.476], [-0.068, 2.574, 9.476], [-5.633, 2.574, 9.476], [-3.382, 3.121, 9.471], [-8.947, 3.121, 9.471], [-4.966, 0.243, 9.471], [-10.53, 0.243, 9.471], [-1.097, 4.028, 11.0], [-6.661, 4.028, 11.0], [-1.686, 1.15, 11.0], [-7.251, 1.15, 11.0], [-5.561, 5.753, 11.458], [-11.126, 5.753, 11.458], [-2.786, 2.876, 11.458], [-8.351, 2.876, 11.458], [-4.469, 1.729, 11.929], [-10.034, 1.729, 11.929], [-3.878, 4.607, 11.929], [-9.443, 4.607, 11.929], [-2.838, 0.295, 13.469], [-8.431, 0.312, 13.454], [-5.467, 3.179, 13.437], [-11.076, 3.178, 13.475], [-2.203, 2.633, 13.464], [-7.734, 2.654, 13.484], [-0.579, 5.533, 13.468], [-6.186, 5.494, 13.474], [-3.895, 4.61, 15.005], [-9.413, 4.636, 15.017], [-4.501, 1.743, 15.031], [-10.046, 1.771, 15.06], [-2.794, 2.881, 15.468], [-8.333, 2.899, 15.463], [-5.584, 0.007, 15.45], [0.008, -0.005, 15.469], [-1.691, 1.138, 15.892], [-7.266, 1.159, 15.908], [-1.076, 4.006, 15.832], [-6.682, 4.061, 16.048], [-2.738, 5.477, 17.451], [-8.271, 5.497, 17.465], [-0.085, 2.563, 17.372], [-5.582, 2.596, 17.469], [-3.393, 3.111, 17.459], [-8.943, 3.162, 17.507], [-4.97, 0.221, 17.464], [-10.488, 0.228, 17.475], [-1.211, 4.12, 18.694], [-6.897, 4.256, 19.588], [-1.565, 1.259, 18.852], [-7.099, 1.318, 18.814], [-5.538, 5.866, 19.459], [-11.245, 5.641, 19.432], [-2.658, 2.896, 19.469], [-8.393, 2.746, 19.449], [-4.437, 1.864, 19.861], [-9.78, 1.315, 19.974], [-3.865, 4.701, 19.821], [-9.798, 4.212, 19.994], [-4.085, 4.839, 21.908], [-4.305, 7.748, 21.954], [-7.014, 7.17, 22.259], [-9.885, 6.889, 22.01], [-12.639, 5.913, 22.31], [-6.87, 4.246, 21.854], [-9.824, 9.727, 22.03], [-12.568, 8.775, 22.392], [-2.867, 3.954, 24.398], [-2.871, 6.84, 24.403], [-5.618, 6.136, 24.354], [-8.347, 5.472, 24.302], [-11.154, 4.874, 24.408], [-5.622, 9.034, 24.34], [-8.344, 8.383, 24.37], [-11.154, 7.736, 24.438], [-4.213, 5.112, 26.678], [-4.213, 7.99, 26.678], [-6.996, 7.271, 26.678], [-9.778, 6.551, 26.678], [-12.56, 5.832, 26.678], [-6.996, 4.393, 26.678], [-9.778, 9.429, 26.678], [-12.56, 8.71, 26.678], [-2.822, 4.033, 29.008], [-2.822, 6.911, 29.008], [-5.604, 6.192, 29.008], [-8.387, 5.472, 29.008], [-11.169, 4.753, 29.008], [-5.604, 9.069, 29.008], [-8.387, 8.35, 29.008], [-11.169, 7.63, 29.008]]}, "run_times": ["search of a film's placings with PET-MAD (112 atoms): 134 s on 16 vCPUs (AMD EPYC).", "r²SCAN+rVV10 relaxation of a slab, 5 runs (32 to 112 atoms): 53 to 793 s each on 16 vCPUs (AMD EPYC, Intel Xeon).", "r²SCAN+rVV10 levels of a slab (112 atoms): 606 s on 16 vCPUs (Intel Xeon)."]}